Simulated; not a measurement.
{"formula": "VPd6Cd", "space_group": "P4/mmm", "property": "orbital make-up of the electronic states", "method": {"name": "r²SCAN, with Löwdin's projections of the states", "program": "our DFT code", "known_error": "In our tests on 61 crystals, our DFT code and VASP agreed within 0.05 eV on a centre and 1 point on a share nine times in ten, but another choice of orbitals often changes a share by 10 to 60% of itself, and typically moves a centre by 0.1 eV, or by 0.3 for an early metal's d and 0.7 for a metal's p."}, "notes": ["Our DFT code projects the states on free atoms' orbitals, made orthogonal by Löwdin's method, and our own script averages over energy, so counts and shares are approximate.", "A shell's centre is the mean energy of the middle 80% of its filled states, over all its element's atoms, and its marks are the means around their 10% and 90% points. Its count includes its share of the bonds, so a formally empty shell has one too.", "In our tests against measurement (in arXiv:1505.05245 and arXiv:2007.11150), r²SCAN put the d states of Zn and Cd 1.6 to 3.2 eV too high.", "Energies are from the Fermi level, and states are counted down to −12 eV, or −17 for V 3d and Cd 4d. A shell may have gaps between its marks, so its centre is a mean and needn't be a level. Weight in a distant band can pull a mark far out, and the centre too.", "Densities of states are of both spins, and are converged to about 5%, except beside narrow peaks and in dips. Those at the Fermi level are averaged over about 0.1 eV, so beside a steep edge they take in its tail.", "The rest of the states lies in shells that aren't named, such as most elements' outer s, or in no orbital, as between the atoms. Most metals' empty p shells aren't projected on, so their neighbours' counts and shares take in part of that weight.", "The remaining notes are on the crystal's structure and ground state.", "r²SCAN can give a metal moments that are too large, or that the real one lacks, and can choose the wrong order."], "values": {"filled_shells": {"V 3d": {"electrons_per_atom": 3.7, "centre_eV": -2.16, "lower_mark_eV": -4.6, "upper_mark_eV": -0.3}, "Pd 4d": {"electrons_per_atom": 9.3, "centre_eV": -2.75, "lower_mark_eV": -4.7, "upper_mark_eV": -0.8}, "Cd 4d": {"electrons_per_atom": 10.0, "centre_eV": -8.68, "lower_mark_eV": -8.8, "upper_mark_eV": -8.1}}, "states_at_the_fermi_level_per_eV_per_atom": 0.62, "mean_states_per_eV_per_atom_in_ranges_from_the_fermi_level": {"−1.5 to 0 eV": 1.2, "−0.3 to 0 eV": 0.96, "0 to 0.3 eV": 0.5, "0 to 1.5 eV": 0.62}, "shares_at_the_fermi_level_percent": {"Pd 4d": 71, "V 3d": 18, "the rest": 11}, "states_at_the_fermi_level_per_eV_per_atom_of_its_element": {"V 3d": 0.86, "Pd 4d": 0.58, "Cd 4d": 0.009}}, "structure": {"cell": {"a": 3.922, "c": 7.878}, "sites": [["V", "1a", 0, 0, 0], ["Pd", "1c", 0.5, 0.5, 0], ["Pd", "1d", 0.5, 0.5, 0.5], ["Pd", "4i", 0, 0.5, 0.2358], ["Cd", "1b", 0, 0, 0.5]], "relaxed_in": "r²SCAN", "starting_structure": "a calculated one from the Alexandria database"}, "ground_state": {"method": "r²SCAN", "program": "our DFT code", "energy_above_hull_meV_per_atom": 0, "magnetic_order": "antiferromagnetic"}, "notes_on_the_results": {"notes": ["Within 1.5 eV of the Fermi level the density of states, per eV and atom and averaged over about 0.1 eV, is highest (2.05) at the lower end of that range. Within 1.5 eV of the Fermi level it is lowest (0.44) at +0.15 eV."]}, "run_times": {"this_property": ["Our DFT code, r²SCAN single point with density of states (16 atoms, 7×7×7 k-mesh, 13×13×13 k-mesh for the density of states, spin-polarised): 2.4 min on 16 vCPUs (Intel Xeon)."]}}